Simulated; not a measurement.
{"formula": "Sc2IrO6", "space_group": "P4_2/mnm", "property": "surface energy and band edges", "of": {"face": "(1 1 0)", "termination": "O, with 2 O at 0.66 Å beneath it as cut"}, "method": {"name": "r²SCAN on a slab, with HSE06 for the band edges that are marked so", "program": "dft", "known_error": "Magnets with a gap are untested, and on ten faces of other crystals ionisation energies were on average 0.8 eV too low in r²SCAN and 0.4 eV off in HSE06, and up to 1.7 and 1.1 too low."}, "notes": ["The slab was started in the crystal's magnetic order, and no other was tried at the face.", "The band edges given are the crystal's own.", "The surface stress is rough: in our test on one face of a metal, it went from 0.8 to 1.9 N/m with the mesh and the thickness.", "The moments are sizes, for each element's outermost atoms, however deep those lie. Each is within a sphere whose radius is about 0.4 of its atom's shortest bond, so a change in that bond at the face changes the value by that alone.", "The cut isn't flat, but goes round some atoms.", "The cut breaks 12.8 Sc–O (2.08 to 2.11 Å) bonds per nm², for the two new faces together.", "The slab's atoms weren't shaken in DFT, so any distortion that orders the orbitals at the face may have been missed. In our tests with a U on six faces whose ions have a choice of orbitals, shaking lowered two surface energies, by 12 and 23%.", "The slab is bare and stoichiometric. A learned potential (PET-OMat) chose its cut and starting positions, from which r²SCAN relaxed it, with its middle held. A reconstruction may have been missed.", "The remaining notes are on the crystal's structure and ground state.", "The ground state's band edges weren't searched for again with spin–orbit coupling, so its gap with that may be too wide. The ground state's two gaps alone don't show whether spin–orbit coupling has inverted the bands.", "The magnetic orders were compared without spin–orbit coupling, which is strong on Ir, and can change which is lowest.", "r²SCAN can choose the wrong magnetic order, or give one to a crystal that really has none."], "caution": "Some of these results are doubtful; see the notes after them.", "values": {"surface_energy_J_per_m2": 0.99, "ionisation_energy_eV": 6.76, "electron_affinity_eV": 6.42, "ionisation_energy_hse06_eV": 8.02, "electron_affinity_hse06_eV": 6.5, "work_function_eV": 6.48, "gap_at_face_eV": 0.0, "tensile_surface_stress_averaged_over_directions_N_per_m": 0.8, "outer_atoms_move_out_from_slab_middle_A": {"O": -0.1}, "moment_within_spheres_of_topmost_atoms_μB": {"Ir": {"least": 0.22, "greatest": 0.94}}, "their_moment_within_spheres_in_the_crystal_μB": {"Ir": 1.1}}, "structure": {"cell": {"a": 4.741, "c": 9.351}, "sites": [["Sc", "4e", 0, 0, 0.3332], ["Ir", "2a", 0, 0, 0], ["O", "4f", 0.2887, 0.2887, 0], ["O", "8j", 0.3097, 0.3097, 0.3467]], "relaxed_in": "r²SCAN", "starting_structure": "a calculated one from the Alexandria database", "slab": {"atoms": 108, "thickness_A": 20.1, "surface_cell": {"a": 6.7, "b": 9.35, "gamma": 90.0}}}, "ground_state": {"method": "r²SCAN", "program": "dft", "energy_above_hull_meV_per_atom": 47, "magnetic_order": "antiferromagnetic"}, "notes_on_the_results": {"notes": ["The slab has next to no gap. That may be because its faces have states of their own, but also because its d or f electrons have filled other orbitals than in the crystal, so all its values are doubtful.", "HSE06 was run on a mesh that is coarse for a slab with no gap, so its band edges are less sure.", "The values leave out spin–orbit coupling, which takes the crystal's gap from 0.34 to 0.26 eV, and can move both band edges. If it inverts the bands, the real face may have states that cross the gap.", "The remaining notes are on the crystal's structure and ground state.", "Without a U, the gap in r²SCAN of a compound with moments on an open d shell can be several times too narrow."]}, "run_times": {"this_property": ["The learned potential PET-OMat, first guess at the structure, which DFT may not use (36 atoms): 17 s on 4 vCPUs (Intel Xeon).", "The learned potential PET-OMat, screening and relaxations of candidate slabs, 5 runs: from 8 s (at most 96 atoms) to 20 min (at most 200 atoms, 9 faces) on 16 vCPUs, summing to 31 min.", "r²SCAN relaxation in a fixed cell, 7 runs (spin-polarised, cell with vacuum): from 70 s (72 atoms, 16 k-points, 5 steps) to 7.6 min (180 atoms, 9 k-points, 6 steps) on 16 vCPUs, summing to 25 min.", "r²SCAN single point, 10 runs (spin-polarised): from 35 s (72 atoms, 9 k-points, cell with vacuum) to 9.4 min (108 atoms, 54 k-points, cell with vacuum) on 16 vCPUs, summing to 27 min.", "r²SCAN single point, 2 runs (36 atoms, spin-polarised): 37 s (100 k-points) and 40 s (72 k-points) on 4 vCPUs (AMD EPYC).", "r²SCAN single point with band energies, 5 runs (spin-polarised): from 9 s (36 atoms, 3×3×3 k-mesh, bands at 1 k-point) to 12 min (180 atoms, 9 k-points, bands at 12 k-points, cell with vacuum) on 16 vCPUs (Intel Xeon), summing to 30 min.", "HSE06 single point with band energies (36 atoms, 3×3×3 k-mesh, bands at 8 k-points, spin-polarised): 67 s on 32 vCPUs (AMD EPYC).", "HSE06 single point, 3 runs (spin-polarised, cell with vacuum): from 7.1 min (108 atoms, 4 k-points) to 11 min (72 atoms, 9 k-points) on 16 vCPUs, summing to 26 min.", "Together these used 37 vCPU-hours.", "These runs were for 3 cuts of its faces together."]}}